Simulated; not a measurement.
{"formula": "SrLaFeTiO6", "space_group": "F-43m", "property": "phonon spectrum", "method": {"name": "harmonic phonons by finite displacements in r²SCAN+U", "program": "Our DFT code for the forces and phonopy 4.13 for the interpolation, with our own scripts for the force constants and sums", "known_error": "In our tests of r²SCAN, 11 of 136 crystals with a measured structure had an imaginary mode, and in 7 crystals whose lowest mode was at 20i to 73i cm⁻¹, VASP's lay within 9 cm⁻¹ of it."}, "notes": ["The force constants are from frozen waves at 4 distinct wavevectors, on a superlattice that is at least 11 Å across.", "Its magnetic state has less symmetry than its space group, as has any distortion that comes with it, which can split modes, and where it makes two kinds of one named point, the softer is listed.", "The LO–TO splitting is from Born charges and ε∞ found by perturbation theory in our DFT code with PBEsol+U, on the crystal as relaxed in PBEsol+U, with a U of 3.5 eV on Fe, so the longitudinal modes and the highest frequency are less sure than the rest.", "The zone's boundary is listed only where a wave doubles the cell.", "The dispersion's lines are in the reciprocal axes of the conventional cell, and run from Γ up to the wave that doubles the primitive cell. A point with * is interpolated, which is least sure for the lowest branches, and can make a real mode imaginary. At ζ = 0 the longitudinal modes have their shift for that direction. The moments make some equivalent directions unlike. Each line is only one of those, and its indices don't say which.", "A negative frequency is an imaginary one.", "The remaining notes are on the crystal's structure and ground state.", "In our tests on oxides, the gap in r²SCAN with a U missed measured ones by 0.5 eV on average, and was about as often too wide as too narrow.", "r²SCAN+U can choose the wrong magnetic order, or give one to a crystal that really has none."], "caution": "Some of these results are doubtful; see the notes after them.", "values": {"has_imaginary_modes": true, "most_imaginary_frequency_cm-1": -185, "most_imaginary_at": "Γ", "highest_frequency_cm-1": 820, "optical_frequencies_at_gamma_cm-1": [-185, -185, -185, -16, -16, 5, 133, 133, 133, 207, 208, 208, 239, 239, 243, 387, 387, 388, 416, 416, 416, 531, 531, 586, 586, 586, 820], "frequencies_at_zone_boundary_cm-1": {"X": [-152, 5, 6, 81, 111, 111, 137, 137, 171, 197, 216, 217, 236, 239, 258, 271, 273, 273, 317, 317, 431, 431, 455, 498, 543, 561, 570, 571, 728, 782], "L": [-100, -10, -10, 67, 67, 79, 116, 116, 120, 125, 125, 164, 268, 284, 284, 284, 303, 303, 362, 362, 372, 372, 453, 474, 530, 530, 585, 585, 782, 793]}, "dispersion_cm-1": {"(ζ, 0, 0)": {"ζ = 0": [-185, -185, -185, -16, -8, 0, 0, 0, 105, 133, 133, 164, 207, 208, 208, 239, 242, 370, 387, 387, 415, 416, 416, 450, 531, 531, 586, 586, 732, 820], "ζ = 1/2*": [-169, -73, -73, 41, 42, 94, 96, 96, 133, 134, 134, 216, 231, 234, 234, 252, 253, 294, 357, 357, 430, 430, 435, 466, 539, 543, 580, 581, 738, 809], "ζ = 1": [-152, 5, 6, 81, 111, 111, 137, 137, 171, 197, 216, 217, 236, 239, 258, 271, 273, 273, 317, 317, 431, 431, 455, 498, 543, 561, 570, 571, 728, 782]}, "(ζ, ζ, 0)": {"ζ = 0": [-185, -185, -185, -16, 0, 0, 0, 5, 105, 133, 133, 163, 207, 208, 208, 239, 243, 370, 387, 388, 415, 416, 416, 449, 531, 531, 586, 586, 731, 820], "ζ = 1/2*": [-105, 10, 38, 45, 77, 101, 105, 115, 130, 132, 161, 206, 222, 255, 255, 286, 293, 310, 354, 358, 384, 388, 467, 473, 528, 547, 576, 584, 762, 797], "ζ = 1": [-152, 5, 6, 81, 111, 111, 137, 137, 171, 197, 216, 217, 236, 239, 258, 271, 273, 273, 317, 317, 431, 431, 455, 498, 543, 561, 570, 571, 728, 782]}, "(ζ, ζ, ζ)": {"ζ = 0": [-185, -185, -185, -16, -2, 0, 0, 0, 105, 133, 133, 164, 207, 208, 208, 239, 243, 370, 387, 387, 415, 416, 416, 449, 531, 531, 586, 586, 731, 820], "ζ = 1/4*": [-154, -127, -127, 19, 21, 81, 81, 88, 121, 133, 133, 182, 192, 243, 244, 272, 273, 341, 362, 363, 410, 410, 438, 462, 532, 533, 584, 585, 749, 815], "ζ = 1/2": [-100, -9, -7, 67, 67, 79, 116, 116, 120, 126, 126, 165, 269, 284, 285, 285, 303, 303, 362, 362, 372, 373, 452, 474, 530, 531, 585, 585, 783, 794]}}, "density_of_states": {"bin_width_cm-1": 50, "percent_of_modes": [4, 6, 15, 6, 9, 10, 6, 7, 4, 6, 5, 8, 0, 0, 1, 4, 1], "percent_imaginary": 7.5}, "mean_frequency_cm-1": null, "zero_point_energy_meV_per_atom": null, "vibrational_entropy_J_per_K_mol_atoms": null, "isochoric_heat_capacity_J_per_K_mol_atoms": null}, "structure": {"cell": {"a": 7.842}, "sites": [["Sr", "4a", 0, 0, 0], ["La", "4b", 0.5, 0.5, 0.5], ["Fe", "4c", 0.25, 0.25, 0.25], ["Ti", "4d", 0.75, 0.75, 0.75], ["O", "24g", 0.5029, 0.25, 0.25]], "relaxed_in": "r²SCAN+U (U = 2.5 eV on Fe and 1.4 eV on Ti)", "starting_structure": "a calculated one from the Materials Project"}, "ground_state": {"method": "r²SCAN+U", "program": "our DFT code", "energy_above_hull_meV_per_atom": 43, "magnetic_order": "antiferromagnetic"}, "notes_on_the_results": {"notes": ["There are imaginary modes at 4 of the 4 wavevectors that were calculated. The lowest calculated mode is 185i cm⁻¹ at Γ. It has 100% of its kinetic energy on O. O moves furthest. So the crystal would distort at 0 K, unless zero-point motion prevents it. Heat can make such a structure stable, which harmonic phonons can't show.", "The optical frequencies at Γ are without the shift of the longitudinal modes, which takes none above the highest.", "The sums over the modes don't count as values, since they need every mode to be real. With every imaginary mode, which is 7.5% of all, taken as a real one of the same size, the sums over the zone give a mean frequency of 305 cm⁻¹, a zero-point energy of 56.7 meV per atom, and at 298 K an entropy of 25.9 and a heat capacity of 20.2 J/(K·mol of atoms). The lowest gap in the spectrum runs from 498 to 527 cm⁻¹.", "The forces are those of its calculated antiferromagnetic order at 0 K."]}, "run_times": {"this_property": ["Our DFT code, r²SCAN+U single point (20 atoms, 108 k-points, spin-polarised): 41 s on 4 vCPUs (AMD EPYC).", "Our DFT code, r²SCAN+U single point, 60 runs (spin-polarised): from 16 s (20 atoms, 108 k-points) to 91 s (40 atoms, 54 k-points) on 16 vCPUs (AMD EPYC), summing to 56 min.", "Our DFT code, PBEsol+U single point, 2 runs (20 atoms, spin-polarised): 25 s (32 k-points) and 80 s (196 k-points) on 4 vCPUs (AMD EPYC).", "Our DFT code, PBEsol+U relaxation (20 atoms, 32 k-points, spin-polarised, 5 steps): 33 s on 4 vCPUs (Intel Xeon Platinum 8488C).", "Our DFT code, PBEsol+U single point with band energies, 2 runs (20 atoms, 196 k-points, spin-polarised): 45 s (bands at 15 k-points) and 54 s (bands at 35 k-points) on 4 vCPUs (Intel Xeon 6975P-C).", "Our DFT code, PBEsol+U DFPT permittivity and Born charges with their ground state (20 atoms, 64 k-points, further k-points of its own for the field's response, spin-polarised): 90 s on 16 vCPUs (AMD EPYC).", "phonopy, phonon spectrum and thermal properties from given force constants (10 atoms): 5 s on 4 vCPUs (AMD EPYC).", "phonopy, phonon density of states from given force constants (10 atoms): 3 s on 4 vCPUs (AMD EPYC).", "phonopy, phonon dispersion from given force constants (10 atoms): 1 s on 4 vCPUs (AMD EPYC).", "Together these used 16 vCPU-hours."]}}